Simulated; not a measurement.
{"what": "The least recoil energy that knocks Cl off a surface, as in sputtering and in the ion step of plasma atomic layer etching", "surface": "Si(110), with one H on each top Si atom, then modified (added HCl: 3 in the cell, or 2.4 per nm²)", "kick": "It's given to the Cl atom, along the outward normal.", "series": "Other records change the material, its ending, the modifier, its coverage, the kicked atoms or the angle.", "method": "Born–Oppenheimer molecular dynamics in plane-wave PAW DFT, with r²SCAN in VASP, a cutoff of 400 eV and no dipole correction. It has a shifted 2×2 mesh, Gaussian smearing of 0.08 eV, whose free energy it follows, and the PAW files Cl, H and Si.", "search": "The kicked atoms are given one common velocity, and the rest start still, at 0 K. Velocity Verlet moves them on VASP's forces, with no thermostat and a time step that keeps each move under about 0.1 Å. As bonds stretch, the electrons are solved again from spin-polarised starts, and a lower state is taken. A trial near the threshold then goes back to about where that state became the lower. The energy that it still gains is added to the outward motion of the kicked atoms and their ligands. A trial ends once the leading atom has turned back, or has come clear, with whatever it carries, by 2.5 Å more than the covalent radii's sum and at least 4 Å, or by 0.8 Å less once it's over the whole slab and pulled by under 0.2 eV/Å. One that does neither in 1.6 ps or 700 steps, or that nears the slab's next image, counts as not leaving. One that is clear counts as leaving if it has energy to spare. That is its kinetic energy along the normal, less the binding that remains and the numerical drift of the total energy, of which a hot molecule, or one with atoms that weren't kicked, is charged only its rise's share. The binding comes from the slab and the fragment calculated apart, each neutral and as it stands. Kicks are tried until one that takes it off and one that doesn't lie within 6%. That assumes that a stronger kick never does less, which can fail where the atom runs into others or can take them with it. Where that seemed likely, a weaker kick was tried too.", "limits": "This is one site and one direction, and counts only the first flight. What leaves is taken to be neutral, and the electrons stay in their lowest state that was found. Their total spin is free to change, which a real flight may be too quick for, and would then cost more. There are no vibrations, which would spread the threshold, and no spin–orbit coupling, which would lower it for a heavy open-shell atom. It isn't the ion energy at which sputtering begins, since an ion passes on only part of its energy, and that has to be turned outwards.", "check_against_measurements": "Three thresholds in r²SCAN were checked against electron-beam damage. A threshold's largest part is the energy to free an atom, which was checked by 24 elements' cohesive energies, without zero-point or spin–orbit terms. In r²SCAN those are a mean of 0.36 eV (6%) off, and the differences between elements 0.51 eV (25%), of which 94% have the right sign. The three thresholds meet the marks that were set beforehand, but those differences miss theirs, of 20%, so a comparison between elemental solids is rough. Its bonds to other elements weren't checked.", "slab": "Cl₃H₂₇Si₆₀, over 125 Å². The slab was cut from the bulk crystal, with 5 atomic layers and an H-capped back. The lowest layer and its H are held. The modified layer is the lowest, in r²SCAN+rVV10 in our DFT code, of those that learned potentials proposed after 6,036 trial structures. A plasma leaves a layer that is less ordered, and often thicker. Its lattice is r²SCAN+rVV10's, from our DFT code. Its free atoms were relaxed in r²SCAN in VASP, to a largest force of 0.04 eV/Å.", "threshold_in_r²SCAN": {"eV": 7.14, "between_eV": [7.075, 7.48], "found": "where the spare energy vanishes, by interpolation", "the_Cl_leaves_just_above_it_as": "Cl₂(SiH)"}, "the_kicked_atoms": {"about": "In r²SCAN, before the kick. Bonds are judged by distance, up to 1.25 times the covalent radii's sum, but none is counted between a compound's cations, and only one for an H on a non-metal. Bader's charges scatter by about 0.1 e between like atoms, and divide a bond between the host's own atoms unreliably.", "kicked_mass_Da": 35.5, "depth_of_the_Cl_under_the_highest_atom_Å": 1.01, "bonds_to_the_rest_Å": {"Cl–Si": [2.06]}, "Bader_charges_e": {"the_kicked_Cl": -0.75, "mean_of_the_atoms_that_hold_it": {"Si": 1.8}}, "the_slab's_gap_on_these_k_points_eV": 2.17}, "frozen_removal_energy": {"about": "The energy to take the kicked atoms far away with every atom frozen, theirs and the slab's, as single points on the r²SCAN structure. The slab and the free atoms are each neutral, and each the lowest that a few starting spins led to. The other methods start from r²SCAN's electronic states, and only rVV10 has long-range dispersion. Nothing relaxes, so it's more than a desorption energy.", "eV": {"r²SCAN": 4.57, "r²SCAN+rVV10": 4.65, "PBEsol": 4.85, "RPBE": 4.3, "HSE06": 4.56}, "the_methods": "agree that it costs energy", "spread_eV": 0.55, "spread_%_of_r²SCAN's": 12.0, "moments_in_r²SCAN_μB": {"free Cl": 1, "the slab that is left": 1.0}}, "trials_in_r²SCAN": [{"kick_eV": 6.014, "outcome": "the Cl turned back", "after_fs": 200, "steps_calculated": 112, "highest_rise_Å": 3.6, "drift_of_the_total_energy_%_of_the_kick": 1.1}, {"kick_eV": 6.691, "outcome": "the Cl turned back", "after_fs": 203, "steps_calculated": 112, "highest_rise_Å": 3.87, "gained_by_changes_of_spin_state_eV": 0.02, "drift_of_the_total_energy_%_of_the_kick": 1.0}, {"kick_eV": 7.075, "outcome": "Cl₂(SiH) comes clear, but would fall back", "after_fs": 271, "steps_calculated": 151, "highest_rise_Å": 4.14, "kinetic_energy_along_the_normal_eV": 0.03, "binding_that_remains_eV": 0.14, "spare_eV": -0.13, "gained_by_changes_of_spin_state_eV": 0.04, "drift_of_the_total_energy_%_of_the_kick": 1.2}, {"kick_eV": 7.48, "outcome": "Cl₂(SiH) leaves", "after_fs": 196, "steps_calculated": 106, "highest_rise_Å": 4.31, "kinetic_energy_along_the_normal_eV": 0.78, "binding_that_remains_eV": 0.04, "spare_eV": 0.71, "gained_by_changes_of_spin_state_eV": 0.03, "drift_of_the_total_energy_%_of_the_kick": 1.0}, {"kick_eV": 8.364, "outcome": "Cl(SiH) comes clear, but would fall back", "after_fs": 281, "steps_calculated": 161, "highest_rise_Å": 4.51, "kinetic_energy_along_the_normal_eV": 0.02, "binding_that_remains_eV": 0.03, "spare_eV": -0.05, "drift_of_the_total_energy_%_of_the_kick": 1.5}, {"kick_eV": 8.824, "outcome": "the Cl turned back", "after_fs": 209, "steps_calculated": 115, "highest_rise_Å": 4.94, "gained_by_changes_of_spin_state_eV": 0.01, "drift_of_the_total_energy_%_of_the_kick": 1.2}, {"kick_eV": 9.322, "outcome": "Cl leaves", "after_fs": 127, "steps_calculated": 75, "highest_rise_Å": 5.55, "kinetic_energy_along_the_normal_eV": 1.18, "binding_that_remains_eV": 0.35, "spare_eV": 0.79, "gained_by_changes_of_spin_state_eV": 0.04, "drift_of_the_total_energy_%_of_the_kick": 0.3}, {"kick_eV": 9.848, "outcome": "Cl leaves", "after_fs": 104, "steps_calculated": 69, "highest_rise_Å": 5.36, "kinetic_energy_along_the_normal_eV": 2.5, "binding_that_remains_eV": 0.34, "spare_eV": 2.14, "gained_by_changes_of_spin_state_eV": 0.02, "drift_of_the_total_energy_%_of_the_kick": 0.2}, {"kick_eV": 10.99, "outcome": "Cl leaves", "after_fs": 82, "steps_calculated": 61, "highest_rise_Å": 4.97, "kinetic_energy_along_the_normal_eV": 4.29, "binding_that_remains_eV": 0.34, "spare_eV": 3.92, "gained_by_changes_of_spin_state_eV": 0.04, "drift_of_the_total_energy_%_of_the_kick": 0.3}, {"kick_eV": 13.68, "outcome": "Cl leaves", "after_fs": 64, "steps_calculated": 55, "highest_rise_Å": 4.7, "kinetic_energy_along_the_normal_eV": 7.51, "binding_that_remains_eV": 0.39, "spare_eV": 7.1, "gained_by_changes_of_spin_state_eV": 0.03, "drift_of_the_total_energy_%_of_the_kick": 0.2}], "the_slowest_flight_that_left": {"about": "In r²SCAN, after the kick of 7.48 eV. The rise, the kinetic energy and the pull are along the normal, for the centre of mass of the kicked atoms with any ligands that hung on them, less any that have broken away. Their moment is that within the PAW spheres, which hold only part of it.", "columns": ["fs", "rise_Å", "kinetic_energy_eV", "the_cell's_potential_energy_eV", "pull_back_eV_per_Å", "moment_μB"], "rows": [[8.38, 0.53, 7.25, 0.21, 0.92, 0.0], [17.14, 1.07, 6.52, 0.74, 1.75, 0.0], [24.85, 1.51, 5.64, 1.36, 2.19, 0.0], [34.84, 2.04, 4.42, 2.07, 2.43, 0.0], [45.92, 2.54, 3.18, 2.71, 2.44, 0.0], [58.5, 3.01, 2.04, 3.3, 2.45, 0.0], [78.02, 3.53, 0.69, 3.84, 2.75, 0.0], [132.71, 4.01, 0.34, 4.16, 0.41, 0.06]], "hardest_pull_eV_per_Å": 2.75, "at_a_rise_of_Å": 3.53, "as_Cl₂(SiH)_comes_clear": {"angle_from_the_normal_deg": 31, "kinetic_energy_of_its_sideways_motion_eV": 0.28, "kinetic_energy_of_its_rotation_and_vibration_eV": 1.57, "kinetic_energy_of_the_slab_eV": 0.3, "largest_move_of_an_atom_of_the_slab_Å": 3.47}}, "least_energy_of_a_particle_that_could_give_the_kick": {"about": "By the kinematics of one elastic head-on collision, from the r²SCAN threshold. They hold only for one direct hit from behind the atom, as by an electron that has crossed a thin foil, and aren't thresholds for a plasma's ions.", "an_ion_eV": {"He": 19.6, "Ne": 7.72, "Ar": 7.16, "Kr": 8.54, "Xe": 10.7}, "an_electron_keV": 105.0}, "tests_of_the_method": {"The frozen removal energy in r²SCAN on a Γ-centred 3×3 mesh": {"eV": 4.57, "difference_eV": 0.0, "difference_%": 0.0}}, "structure": {"about": "In Å, with atoms counted from 0.", "cell": [[11.531, 0.0, 0.0], [0.0, 10.872, 0.0], [0.0, 0.0, 27.8]], "symbols": ["Si", "Si", "Si", "Si", "Si", "Si", "Si", "Si", "Si", "Si", "Si", "Si", "H", "H", "H", "H", "H", "H", "H", "H", "H", "H", "H", "H", "Si", "Si", "Si", "Si", "Si", "Si", "Si", "Si", "Si", "Si", "Si", "Si", "Si", "Si", "Si", "Si", "Si", "Si", "Si", "Si", "Si", "Si", "Si", "Si", "Si", "Si", "Si", "Si", "Si", "Si", "Si", "Si", "Si", "Si", "Si", "Si", "Si", "Si", "Si", "Si", "Si", "Si", "Si", "Si", "Si", "Si", "Si", "Si", "H", "H", "H", "H", "H", "Cl", "H", "H", "H", "H", "H", "H", "H", "H", "H", "Cl", "H", "Cl"], "positions": [[9.609, 4.077, 3.214], [9.609, 9.513, 3.214], [1.922, 4.077, 3.214], [1.922, 9.513, 3.214], [5.766, 4.077, 3.214], [5.766, 9.513, 3.214], [7.687, 0.0, 3.214], [7.687, 5.436, 3.214], [0.0, 0.0, 3.214], [0.0, 5.436, 3.214], [3.844, 0.0, 3.214], [3.844, 5.436, 3.214], [9.609, 3.203, 2.0], [9.609, 8.639, 2.0], [1.922, 3.203, 2.0], [1.922, 8.639, 2.0], [5.766, 3.203, 2.0], [5.766, 8.639, 2.0], [7.687, 0.874, 2.0], [7.687, 6.31, 2.0], [0.0, 0.874, 2.0], [0.0, 6.31, 2.0], [3.844, 0.874, 2.0], [3.844, 6.31, 2.0], [0.001, 6.796, 5.126], [0.002, 1.363, 5.122], [3.846, 6.796, 5.127], [3.845, 1.357, 5.131], [7.683, 6.795, 5.128], [7.687, 1.355, 5.138], [9.606, 2.715, 5.125], [9.608, 8.15, 5.122], [1.926, 2.718, 5.127], [1.923, 8.155, 5.134], [5.767, 2.717, 5.131], [5.765, 8.157, 5.131], [1.923, 9.515, 7.058], [1.926, 4.084, 7.042], [5.766, 9.512, 7.057], [5.761, 4.068, 7.056], [9.613, 9.512, 7.034], [9.602, 4.081, 7.037], [-0.002, 5.432, 7.041], [0.003, -0.001, 7.034], [3.85, 5.439, 7.047], [3.844, 0.002, 7.056], [7.68, 5.434, 7.047], [7.69, -0.008, 7.064], [3.828, 1.355, 8.981], [3.849, 6.8, 8.964], [7.701, 1.346, 8.991], [7.689, 6.801, 8.968], [-0.001, 1.395, 8.917], [0.009, 6.778, 8.965], [1.919, 8.145, 8.972], [1.925, 2.736, 8.964], [5.771, 8.165, 8.985], [5.768, 2.704, 8.979], [9.624, 8.132, 8.93], [9.603, 2.725, 8.953], [5.756, 4.092, 10.885], [5.726, 9.526, 10.901], [9.625, 4.071, 10.872], [9.219, 10.587, 12.508], [1.927, 4.093, 10.884], [2.034, 9.309, 11.006], [3.792, 10.856, 10.89], [3.847, 5.44, 10.877], [7.444, 11.121, 11.067], [7.701, 5.401, 10.857], [-3.211, 11.167, 14.588], [0.002, 5.43, 10.887], [-0.022, 0.545, 10.138], [2.421, 8.313, 12.043], [5.744, 3.28, 12.134], [-0.013, 6.314, 12.09], [9.637, 9.013, 10.135], [-3.447, 13.207, 14.667], [3.869, 6.293, 12.099], [6.788, 12.2, 11.865], [-1.109, 11.428, 12.283], [0.721, 9.871, 11.412], [-1.923, 9.157, 12.528], [9.604, 3.197, 12.08], [5.673, 8.653, 12.104], [3.821, 11.721, 12.106], [1.928, 3.207, 12.087], [7.766, 6.589, 12.574], [-2.43, 10.779, 15.782], [-5.055, 10.277, 14.768]], "held_atoms": [0, 1, 2, 3, 4, 5, 6, 7, 8, 9, 10, 11, 12, 13, 14, 15, 16, 17, 18, 19, 20, 21, 22, 23], "kicked_atoms": [89], "direction_of_the_kick": [0, 0, 1], "moves_of_over_0.2_Å_by_the_end_of_the_trial_at_7.48_eV": {"Si 47": [0.01, 0.03, 0.28], "Si 50": [0.01, -0.18, 0.5], "Si 61": [-0.25, -0.09, 0.13], "Si 63": [-1.66, -0.65, 1.28], "Si 68": [-0.36, -0.1, 0.63], "Si 70": [0.44, 0.29, 2.8], "Cl 77": [-1.1, -0.84, 2.38], "H 79": [-0.53, -0.04, 0.34], "H 80": [-1.52, -2.0, 1.89], "H 82": [-3.11, -0.23, 1.52], "H 84": [-0.45, -0.22, 0.0], "H 88": [0.75, 0.76, 0.6], "Cl 89": [2.97, 1.94, 4.31]}}, "run_times": ["r²SCAN relaxation in VASP (90 atoms): 273 s on 32 vCPUs (Intel Xeon).", "single point in VASP (r²SCAN), 11 runs (86 to 90 atoms): 95 to 504 s each on 32 vCPUs (AMD EPYC, Intel Xeon).", "single points of a free atom or molecule in VASP, in several spin states (r²SCAN), 4 runs (1 to 4 atoms): 31 to 125 s each on 16 vCPUs (AMD EPYC, Intel Xeon).", "a leg of a r²SCAN trajectory in VASP, 21 runs (90 atoms): 499 to 5,576 s each on 32 vCPUs (AMD EPYC, Intel Xeon).", "single points in VASP (r²SCAN, r²SCAN+rVV10, PBEsol, RPBE), 2 runs (89 to 90 atoms): 192 to 377 s each on 32 vCPUs (AMD EPYC).", "single points of a free atom or molecule in VASP, in several spin states (r²SCAN, r²SCAN+rVV10, PBEsol, RPBE) (1 atoms): 41 s on 16 vCPUs (AMD EPYC).", "r²SCAN single point in VASP, with Bader's charges by critic2 (90 atoms): 94 s on 32 vCPUs (AMD EPYC).", "single points in VASP (r²SCAN, HSE06), 2 runs (89 to 90 atoms): 723 to 1,818 s each on 32 vCPUs (AMD EPYC, Intel Xeon).", "single points of a free atom or molecule in VASP, in several spin states (r²SCAN, HSE06) (1 atoms): 42 s on 16 vCPUs (Intel Xeon)."]}